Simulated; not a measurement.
{"formula": "URu2Al10", "space_group": "Cmcm", "property": "relaxed structure and formation energy", "method": {"name": "r²SCAN", "program": "dft", "known_error": "On compounds of Pa to Cm in our tests, with or without rVV10, it missed over 50 measured formation enthalpies by 0.07 to 0.08 eV per atom and 147 volumes by 2.2% on average."}, "notes": ["A learned potential took the relaxation's first steps, and DFT finished it. No distortion of lower symmetry was looked for, except any that an order of spins or orbitals brings, so the crystal may be unstable against one.", "The values with spin–orbit coupling rest on a further run, with no atom moved and the spins started along c. All the others leave it out. With Pa to Cm we haven't tested the coupling's effect on the formation energy, which can differ much between functionals.", "The hull is built from a list of measured and predicted phases of these elements, in the same method. Most of those were relaxed by a learned potential and then loosely by DFT, which in a few left the potential's cell as it was.", "In our tests the cohesive energies of 22 transition metals missed by 0.4 eV per atom on average, and a compound carries its elements' errors in proportion.", "In our tests the cohesive energies of Th to Cm missed by up to 1 eV per atom.", "The states at the Fermi level are averaged over about 0.1 eV.", "A label such as Al1 counts that element's sites, in the structure's order.", "Our list of phases has no other structure of this formula, so none was compared.", "A partly filled 5f shell has several states in r²SCAN, and a calculation can end in one that is up to 0.1 eV per atom above the lowest, with another gap and another ranking of the magnetic orders. In our tests, r²SCAN's volumes for metals with moments on uranium ran from 4% too small to 7% too large.", "The moments on uranium are the spins alone, without the orbital moment, which opposes the spin and is usually as large or larger. The real moments on uranium, and their order, may be quite different, and in many such metals they vanish.", "Uranium has no stable isotope, so this crystal is radioactive.", "DFT can miss strong correlation in the 5f bands of uranium, so the real states at the Fermi level may be quite different.", "r²SCAN can give a metal moments that are too large, or that the real one lacks, and can choose the wrong order."], "structure": {"cell": {"a": 8.999, "b": 10.261, "c": 9.069}, "sites": [["U", "4c", 0, 0.1209, 0.25], ["Ru", "8d", 0.25, 0.25, 0], ["Al", "8e", 0.2251, 0, 0], ["Al", "8f", 0, 0.1583, 0.6005], ["Al", "8f", 0, 0.3769, 0.0513], ["Al", "8g", 0.1503, 0.6304, 0.25], ["Al", "8g", 0.2273, 0.3651, 0.25]], "relaxed_in": "r²SCAN", "before_relaxation": {"source": "a calculated one from the Materials Project", "space_group": "Cmcm", "cell": {"a": 8.989, "b": 10.255, "c": 9.066}, "sites": [["U", "4c", 0, 0.121, 0.25], ["Ru", "8d", 0.25, 0.25, 0], ["Al", "8e", 0.2252, 0, 0], ["Al", "8f", 0, 0.1578, 0.6006], ["Al", "8f", 0, 0.3766, 0.0511], ["Al", "8g", 0.1504, 0.6309, 0.25], ["Al", "8g", 0.2269, 0.3655, 0.25]]}}, "values": {"formation_energy_eV_per_atom": -0.496, "energy_above_hull_meV_per_atom": 0, "cohesive_energy_eV_per_atom": 4.65, "band_gap_eV": 0.0, "states_at_fermi_level_per_eV_per_atom": 0.36, "unenhanced_sommerfeld_coefficient_mJ_per_K2_per_mol_of_atoms": 0.85, "density_g_per_cm3": 5.63, "volume_Å3_per_atom": 16.1, "magnetic_order": "antiferromagnetic", "kind_of_order_is_decided_in_this_method": true, "net_moment_μB_per_formula_unit": 0.0, "formation_energy_with_spin_orbit_eV_per_atom": -0.494, "band_gap_with_spin_orbit_eV": 0.0, "states_at_fermi_level_with_spin_orbit_per_eV_per_atom": 0.38, "dimensions_of_bonding": 3, "is_polar": false, "nearest_neighbours_Å": {"Ru–Al": 2.56, "Al–Al": 2.63, "U–Al": 3.15}, "neighbours": {"U": "16 Al at 3.15 to 3.59 Å and 4 Ru at 3.46 Å", "Ru": "10 Al at 2.56 to 2.73 Å and 2 U at 3.46 Å [icosahedron]", "Al1": "2 Ru at 2.57 Å, 8 Al at 2.69 to 2.86 Å and 2 U at 3.28 Å", "Al2": "2 Ru at 2.60 Å, 8 Al at 2.63 to 2.89 Å and 2 U at 3.17 and 3.20 Å [distorted icosahedron]", "Al3": "8 Al at 2.63 to 3.05 Å, 2 Ru at 2.64 Å and 1 U at 3.19 Å", "Al4": "9 Al at 2.65 to 3.05 Å, 2 Ru at 2.73 Å and 1 U at 3.15 Å", "Al5": "2 Ru at 2.56 Å, 8 Al at 2.65 to 2.81 Å and 2 U at 3.23 and 3.59 Å"}, "lowest_mixture_of_other_formulas": [{"formula": "Ru4Al13", "space_group": "C2/m", "share_of_atoms": 0.594, "formation_energy_eV_per_atom": -0.57}, {"formula": "UAl3", "space_group": "Pm-3m", "share_of_atoms": 0.308, "formation_energy_eV_per_atom": -0.284, "structure_is_from": "the Materials Project"}, {"formula": "RuAl6", "space_group": "Cmcm", "share_of_atoms": 0.098, "formation_energy_eV_per_atom": -0.346, "structure_is_from": "the Materials Project"}], "energy_above_that_mixture_meV_per_atom": -36}, "measured": ["Measured: Sommerfeld coefficient 1.69 mJ/(K²·mol of atoms) (YbFe2Al10 type, single crystal, approximate, specific heat).", "Measured: band gap 0 eV (YbFe2Al10 type, a metal, no gap)."], "notes_on_the_results": {"notes": ["The formation energy is relative to α-U, hcp Ru and fcc Al.", "The relaxed crystal is itself among the listed phases, one from the Materials Project, and the Materials Project or the COD lists a sample in its space group."]}, "run_times": {"relaxation_and_ground_state": ["The learned potential PET-OMat, first guess at the structure, which DFT may not use (26 atoms): 8 s on 4 vCPUs (Intel Xeon).", "r²SCAN single point (26 atoms, 32 k-points, spin-polarised): 74 s on 4 vCPUs (AMD EPYC).", "r²SCAN single point, 14 runs: from 13 s (26 atoms, 108 k-points, light settings) to 3.1 min (52 atoms, 120 k-points, spin-polarised) on 16 vCPUs (AMD EPYC), summing to 15 min.", "r²SCAN relaxation (26 atoms, 108 k-points, spin-polarised, 6 steps): 2.3 min on 16 vCPUs (AMD EPYC).", "r²SCAN single point with band energies (52 atoms, 120 k-points, bands at 63 k-points, spin-polarised): 5.8 min on 16 vCPUs (AMD EPYC).", "r²SCAN single point with density of states (52 atoms, 36 k-points, 288-point k-mesh for the density of states, spin-polarised): 2.9 min on 16 vCPUs (AMD EPYC).", "r²SCAN+SOC single point with density of states (52 atoms, 36 k-points, 288-point k-mesh for the density of states): 44 min on 16 vCPUs (AMD EPYC).", "Together these used 19 vCPU-hours."]}}